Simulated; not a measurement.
{"formula": "NH4FeBr3", "space_group": "P1", "property": "effective masses", "method": {"name": "r²SCAN+U+rVV10 without spin–orbit coupling or phonons, as the bare bands' conductivity masses, averaged over each edge's carriers at 300 K", "program": "The DFT code and BoltzTraP2 26.3.1"}, "notes": ["A carrier's mass is the harmonic mean over directions.", "The distance to the next band is the least at one k-point, among the states within 0.1 eV of the edge.", "The moments are held in their order, which a real crystal may have lost at 300 K. Another order, even of nearly the same energy, can halve or double a heavy mass.", "Values are capped at 50 mₑ. A heavier mass is only rough, and the interpolation's noise can make it far too light.", "These masses can depend strongly on the U, and with the same U two codes differed by a quarter in one of our tests. Real carriers in such a crystal may hop as small polarons, which are left out.", "The remaining notes are on the crystal's structure and ground state.", "In our tests on five chlorides and bromides, the gap in r²SCAN with a U was up to 1.5 eV too narrow.", "r²SCAN+U+rVV10 can choose the wrong magnetic order, or give one to a crystal that really has none.", "With a U, an order of the d orbitals can distort a crystal far more than it really does."], "caution": "Some of these results are doubtful; see the notes after them.", "structure": {"cell": {"a": 6.373, "b": 7.269, "c": 7.359, "alpha": 60.9, "beta": 85.46, "gamma": 83.7}, "sites": [["N", "1a", 0, 0, 0], ["N", "1a", 0.4675, 0.6527, 0.7014], ["H", "1a", 0.0056, 0.1304, 0.8542], ["H", "1a", 0.1313, 0.9839, 0.0795], ["H", "1a", 0.3206, 0.6157, 0.7711], ["H", "1a", 0.4704, 0.6623, 0.5568], ["H", "1a", 0.4975, 0.796, 0.6871], ["H", "1a", 0.5767, 0.5361, 0.7935], ["H", "1a", 0.868, 0.0213, 0.0796], ["H", "1a", 0.9936, 0.8648, 0.9881], ["Fe", "1a", 0.2465, 0.326, 0.3556], ["Fe", "1a", 0.7477, 0.3227, 0.3572], ["Br", "1a", 0.0045, 0.5195, 0.0212], ["Br", "1a", 0.0393, 0.0006, 0.4798], ["Br", "1a", 0.4572, 0.6535, 0.226], ["Br", "1a", 0.4917, 0.1315, 0.684], ["Br", "1a", 0.5459, 0.185, 0.1629], ["Br", "1a", 0.9493, 0.4705, 0.5417]], "relaxed_in": "r²SCAN+U+rVV10 (U = 2.5 eV on Fe)", "starting_structure": "a calculated one from the Materials Project"}, "values": {"electron_mass_mₑ": 6.2, "electron_masses_by_direction_mₑ": {"at 3° from [1−10]": 3.9, "at 10° from [110]": 4.8, "normal to the ab plane": "over 50"}, "electron_density_of_states_mass_mₑ": 4.7, "effective_density_of_conduction_states_at_300_K_per_cm3": 2.5e+20, "distance_to_the_next_conduction_band_of_its_spin_eV": 0.02, "hole_mass_mₑ": "over 50", "hole_masses_by_direction_mₑ": {"at 6° from the normal to the bc plane": 33, "at 9° from [01−1]": "over 50", "at 8° from [011]": "over 50"}, "hole_density_of_states_mass_mₑ": 24, "effective_density_of_valence_states_at_300_K_per_cm3": 3e+21, "distance_to_the_next_valence_band_of_its_spin_eV": 0.0}, "ground_state": {"method": "r²SCAN+U+rVV10", "program": "dft", "energy_above_hull_meV_per_atom": 5, "magnetic_order": "antiferromagnetic"}, "notes_on_the_results": {"notes": ["Electrons: 3.92 mₑ at 3° from [1−10], 4.75 at 10° from [110] and 51 normal to the ab plane, with a harmonic mean of 6.18. Their density-of-states mass, with all bands and valleys, is 4.68 mₑ. At the edge's own wavevector, the next band of its spin lies 0.06 eV higher. Among the states within 0.1 eV of the edge, that vertical distance falls to about 0.02 eV.", "Holes: 32.6 mₑ at 6° from the normal to the bc plane, 95 at 9° from [01−1] and 130 at 8° from [011], with a harmonic mean of 61. Their density-of-states mass, with all bands and valleys, is 24.1 mₑ. At the edge's own wavevector, the next band of its spin lies 0.02 eV lower. Among the states within 0.1 eV of the edge, that vertical distance falls to zero.", "The magnetic cell is twice as large as the crystal's primitive cell. That folds the bands, so the next band can be the same one, brought from another wavevector.", "The remaining notes are on the crystal's structure and ground state.", "The crystal's relaxation began in space group P6_3 with 18 atoms in the primitive cell, and didn't keep that symmetry."], "on_the_method": {"known_error": "We have no test on magnets or on bands as narrow as its electrons' and holes', whose masses depend strongly on the functional and the U, and whose real carriers often hop as small polarons."}}, "run_times": {"this_property": ["r²SCAN+U+rVV10 single point with band energies, 4 runs (36 atoms, 84 k-points, spin-polarised): from 2.0 min (bands at 50 k-points) to 3.8 min (bands at 320 k-points) on 16 vCPUs, summing to 13 min.", "BoltzTraP2, band interpolation and Boltzmann transport (36 atoms, 24 bands, 303 irreducible k-points): 5 s on 4 vCPUs (AMD EPYC).", "Together these used 3.4 vCPU-hours."]}}